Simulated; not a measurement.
{"material": "amorphous Si₅₅Sr₃₈Al₇ oxynitride with 48% N", "family": "silicate glasses and oxynitrides", "design": {"base": "Si", "second": "Al", "second_percent": 7, "third": "Sr", "third_percent": 38, "fourth": null, "fourth_percent": 0, "nitrogen": 48}, "nominal_atomic_percent": {"Al": 3.07, "N": 26.93, "O": 29.18, "Si": 24.14, "Sr": 16.68}, "method": "The learned potential PET-MAD-S 1.6 cooled 6 melts of about 100 atoms (starting temperature 3900 to 4300 K) at 86 to 96 K/ps, with its pressure corrected to DFT's, to 45% of their starting temperature, and then to 300 K in a few ps. r²SCAN+rVV10 then relaxed each glass's atoms and volume at 0 K. Springs kept the hot anions from pairing. So fast a quench leaves more disorder than a real glass has, and the composition may really crystallise or unmix. VASP then calculated the cells in r²SCAN+rVV10 at one k-point, without spin. A cell counts as relaxed if no force is over 0.15 eV/Å. A learned potential proposes how the ions follow a strain or a field, and directions in which it slides are pinned. That can leave one cell's modulus a fifth too high. The moduli are Voigt's averages, an upper bound. Neighbours are counted within 1.32 times the cation's usual distance to its three nearest anions, and their means are over the cations. The mean bond length averages each kind of bond's median. The formation energy is from the elements' crystals and molecules, whose runs had their own cutoff and k-meshes, with no correction. The electrons' responses are plain r²SCAN's. The spectrum is of independent electrons on a finer mesh, with the empty bands raised by HSE06's shift. Tauc's line is fitted where α is 30,000 to 200,000 per cm, and no gap is given where it ends well below the cells' lowest transitions. The index is at 633 nm, from ε∞ in a finite field, with that spectrum's dispersion.", "check_against_measurements": {"summary": "Against measurements on dense films and bulk glasses of oxides and oxynitrides, this method's mean error, and its root-mean-square error in a change, were: density 1% low and 5% (45 cases); Young's modulus 18% low and 21% (29 cases); index 1% high and 3% (34 cases); dielectric constant κ 3% low and 37% (76 cases); Tauc gap 13% low and 23% (31 cases, and 1 with no value). Over amorphous materials of all sorts, they were 1% high and 2% for 50 bond lengths, and 1% high and 13% for 53 coordination numbers. No formation energy or thermal conductivity was compared.", "properties": {"density": {"bar": "met", "least_change_taken_as_resolved": "12%"}, "Young's modulus": {"bar": "missed, with an error in a change of 21% (23% among films), against a bar of 11% and 64% for predicting no change", "least_change_taken_as_resolved": "26%"}, "refractive index": {"bar": "missed, with an error in a change of 4.1% among films, against a bar of 3.5% and 19% for predicting no change", "least_change_taken_as_resolved": "7%"}, "dielectric constant κ": {"bar": "missed, with an error in a change of 37% (45% among films), against a bar of 15% and 90% for predicting no change", "least_change_taken_as_resolved": "45%"}, "Tauc gap": {"bar": "missed, with an error in a change of 23%, against a bar of 9% and 39% for predicting no change", "least_change_taken_as_resolved": "26%"}, "mean bond length": {"bar": "missed, with an error in a change of 2.7% among films, against a bar of 2% and 22% for predicting no change", "least_change_taken_as_resolved": "4%"}, "mean coordination number": {"bar": "missed, with an error in a change of 13% (15% among films), against a bar of 10% and 69% for predicting no change", "least_change_taken_as_resolved": "17%"}}}, "density_g_per_cm3": {"mean": 3.572, "standard_error": 0.03, "cells": 6}, "youngs_modulus_gpa": {"mean": 91.11, "standard_error": 6.309, "cells": 6}, "refractive_index": {"mean": 1.822, "standard_error": 0.006, "cells": 4}, "static_dielectric_constant": {"mean": 10.213, "standard_error": 0.383, "cells": 4}, "tauc_gap_ev": {"mean": 4.558, "standard_error": 0.085, "cells": 4}, "mean_coordination": {"mean": 4.936, "standard_error": 0.054, "cells": 6}, "mean_bond_length_angstrom": {"mean": 2.172, "standard_error": 0.013, "cells": 6}, "formation_energy_ev_per_atom": {"mean": -2.223, "standard_error": 0.01, "cells": 6}, "reuss_lower_bound_on_youngs_modulus_gpa": 78.901, "neighbours": {"Al": {"N": {"number": 2.278, "median_distance_angstrom": 1.882}, "O": {"number": 1.889, "median_distance_angstrom": 1.793}}, "N": {"Al": {"number": 0.253, "median_distance_angstrom": 1.882}, "Si": {"number": 2.13, "median_distance_angstrom": 1.719}, "Sr": {"number": 1.66, "median_distance_angstrom": 2.714}}, "O": {"Al": {"number": 0.194, "median_distance_angstrom": 1.793}, "Si": {"number": 1.314, "median_distance_angstrom": 1.659}, "Sr": {"number": 2.194, "median_distance_angstrom": 2.572}}, "Si": {"N": {"number": 2.379, "median_distance_angstrom": 1.719}, "O": {"number": 1.586, "median_distance_angstrom": 1.659}}, "Sr": {"N": {"number": 2.663, "median_distance_angstrom": 2.714}, "O": {"number": 3.802, "median_distance_angstrom": 2.572}}}, "spectrum": {"note": "Near and below the gap it includes the defect states that so fast a quench leaves.", "photon_energy_ev": [3.6, 4.1, 4.6, 5.1, 5.6, 6.1, 6.6, 7.1, 7.6], "epsilon_2": [0.001, 0.015, 0.06, 0.182, 0.42, 0.861, 1.333, 1.86, 2.305]}, "notes_on_the_results": {"remarks": ["HSE06's highest filled and lowest empty levels at Γ, which may be a defect's, lie 3.99, 3.68, 3.71, 4.12 eV apart in the cells. It puts the six levels on each side of the gap 0.91 eV further apart, on average, than r²SCAN does.", "Tauc's line is fitted to the cells' mean r²SCAN spectrum of independent electrons, raised by that much, where α is 30,000 to 200,000 cm⁻¹. α first reaches 10,000 cm⁻¹ at 4.80 eV and 100,000 cm⁻¹ at 5.95 eV.", "The cells' own indices are 1.833, 1.825, 1.805, 1.825, and those cells' mean density is 3.578 g/cm³."]}, "run_times": ["melt and quench on the learned potential PET-MAD-S 1.6 (with VASP's single points, to correct its pressure), 6 runs (100 to 101 atoms): 6,822 to 7,288 s each on 4 vCPUs (AMD EPYC).", "r²SCAN+rVV10 relaxation in VASP, 6 runs (100 to 101 atoms): 403 to 1,056 s each on 16 vCPUs (AMD EPYC, Intel Xeon).", "r²SCAN response to a field in VASP, 4 runs (100 to 101 atoms): 1,800 to 2,017 s each on 16 vCPUs (AMD EPYC).", "r²SCAN+rVV10 force constants in VASP, 4 runs (100 to 101 atoms): 516 to 697 s each on 16 vCPUs (AMD EPYC).", "r²SCAN+rVV10 elastic constants in VASP, 6 runs (100 to 101 atoms): 830 to 1,130 s each on 16 vCPUs (AMD EPYC, Intel Xeon).", "HSE06 levels in VASP, 4 runs (100 to 101 atoms): 204 to 310 s each on 16 vCPUs (AMD EPYC).", "r²SCAN optical spectrum in VASP, 4 runs (100 to 101 atoms): 827 to 1,266 s each on 16 vCPUs (AMD EPYC)."]}